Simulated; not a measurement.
{"formula": "C4H8Cl2GeO2", "space_group": "C2/c", "property": "Seebeck coefficient against doping and temperature", "of": {"carriers": "electrons"}, "method": {"name": "Boltzmann equation at a constant relaxation time, on r²SCAN's bands with spin–orbit coupling and without rVV10", "program": "The DFT code and BoltzTraP2 26.3.1", "known_error": "In our only tests with gaps over 1 eV in r²SCAN, on three oxides and TiCoSb, whose gaps reach 2.2 eV, it fell short of all 14 measured coefficients, typically by a third. Our checks add no k-points between the lines that a note describes, so a value can occasionally be off by several times what they show, above all where many bands cross near an edge, as in a supercell."}, "notes": ["Each mass is that of one parabolic band with as many electrons and the same conductivity or Seebeck coefficient.", "The values without an axis are for grains of all orientations side by side. In so low a symmetry the axes are the conductivity's principal ones, which are found anew at each doping and temperature.", "While one sign of carrier conducts, the coefficient depends on how the relaxation time changes with energy, and not on its length. The second set of values has scattering in proportion to the density of states, which in doped crystals missed measurements by more, nearly always falling short, and sometimes had the wrong sign.", "The highest power factor is sought among the dopings of 10¹⁷ to 10²¹ per cm³ that give the coefficient the carriers' own sign, and leave the Fermi level within 0.5 eV of the gap.", "Doping only moves the Fermi level in the static crystal's bands, which is crude at 10²¹ per cm³. Phonon drag and polarons are left out, and whether the crystal can be so doped or so heated isn't calculated.", "The remaining notes are on the crystal's structure and ground state.", "The gap in r²SCAN+rVV10 is typically 20 to 30% too narrow, by our tests."], "values": {"net_doping_per_cm3": [1e+18, 1e+19, 1e+20, 1e+21], "seebeck_coefficient_microvolt_per_K": {"300 K": [-628, -430, -237, -71], "600 K": [-707, -509, -312, -127], "900 K": [-750, -552, -354, -163]}, "seebeck_coefficient_with_scattering_by_density_of_states_microvolt_per_K": {"300 K": [-582, -384, -195, -59], "600 K": [-670, -472, -276, -97], "900 K": [-715, -517, -319, -131]}, "seebeck_coefficient_by_axis_microvolt_per_K": {"best conducting": {"300 K": [-636, -438, -245, -76], "600 K": [-713, -515, -318, -130], "900 K": [-752, -554, -356, -162]}, "second": {"300 K": [-612, -413, -218, -42], "600 K": [-684, -486, -289, -116], "900 K": [-750, -552, -356, -184]}, "third": {"300 K": [-590, -392, -195, -35], "600 K": [-663, -465, -268, -98], "900 K": [-710, -511, -314, -129]}}, "conductivity_over_relaxation_time_1e18_per_ohm_m_s": {"300 K": [0.021, 0.21, 2.0, 17], "600 K": [0.018, 0.18, 1.8, 16], "900 K": [0.016, 0.16, 1.6, 15]}, "conductivity_over_relaxation_time_by_axis_1e18_per_ohm_m_s": {"best conducting": {"300 K": [0.048, 0.48, 4.8, 45], "600 K": [0.045, 0.45, 4.5, 41], "900 K": [0.041, 0.41, 4.0, 38]}, "second": {"300 K": [0.008, 0.079, 0.76, 4.6], "600 K": [0.0058, 0.058, 0.56, 4.2], "900 K": [0.0048, 0.048, 0.47, 4.1]}, "third": {"300 K": [0.0058, 0.057, 0.53, 2.3], "600 K": [0.0035, 0.035, 0.34, 2.2], "900 K": [0.0026, 0.026, 0.25, 1.9]}}, "fermi_level_above_the_conduction_band_bottom_eV": {"300 K": [-0.13, -0.07, 0.0, 0.11], "600 K": [-0.31, -0.19, -0.07, 0.1], "900 K": [-0.51, -0.33, -0.15, 0.07]}, "conductivity_mass_in_electron_masses": {"300 K": [1.4, 1.4, 1.4, 1.6], "600 K": [1.6, 1.6, 1.6, 1.8], "900 K": [1.8, 1.8, 1.8, 1.9]}, "seebeck_mass_in_electron_masses": {"300 K": [2.8, 2.8, 2.8, 2.4], "600 K": [2.6, 2.6, 2.6, 2.4], "900 K": [2.4, 2.4, 2.4, 2.3]}, "highest_power_factor_over_relaxation_time_1e10_W_per_m_K2_s": {"300 K": 14, "600 K": 27, "900 K": 39}, "doping_at_that_power_factor_per_cm3": {"300 K": 3e+20, "600 K": 6e+20, "900 K": 9e+20}, "seebeck_coefficient_at_that_power_factor_microvolt_per_K": {"300 K": -156, "600 K": -167, "900 K": -172}, "gap_of_these_bands_eV": 4.41}, "structure": {"cell": {"a": 7.521, "b": 11.63, "c": 8.576, "beta": 96.42}, "sites": [["Ge", "4e", 0, 0.0234, 0.25], ["H", "8f", 0.1211, 0.3599, 0.9066], ["H", "8f", 0.1205, 0.4313, 0.4075], ["H", "8f", 0.1636, 0.2899, 0.7294], ["H", "8f", 0.1636, 0.3603, 0.2314], ["C", "8f", 0.0984, 0.3631, 0.7784], ["C", "8f", 0.0984, 0.434, 0.2791], ["O", "8f", 0.1817, 0.4645, 0.7239], ["Cl", "8f", 0.0173, 0.1592, 0.4465]], "relaxed_in": "r²SCAN+rVV10", "starting_structure": "a measured one from the Crystallography Open Database"}, "ground_state": {"method": "r²SCAN+rVV10", "program": "dft", "energy_above_hull_meV_per_atom": 179, "magnetic_order": "none"}, "notes_on_the_results": {"notes": ["The bands have a gap of 4.41 eV, against a gap of 4.42 eV without spin–orbit coupling.", "Within 0.3 eV of their bottom, the conduction bands have minima at a point near k = (0.48, 0.02, 0.17) (2 valleys), at the zone-boundary point k = (0.5, 0.5, 0) (2 valleys, 0.15 eV higher) and at a point near k = (0.5, 0, −0.29) (2 valleys, 0.17 eV higher). Here k is in the reciprocal axes of the conventional cell. Valleys with a barrier of under 15 meV between them count as one. Where two bands cross, the interpolation can make the crossing look like a valley.", "The sums count the calculated bands' states within 1.2 eV of the band edges, with BoltzTraP2's limit on the Fermi function's argument (fd._FD_XMAX) set to 60. For the second set, our script finds the mean squared velocity at each energy in bins of 0.005 meV, on up to eight randomly shifted k-meshes.", "BoltzTraP2 interpolated the bands from 601 k-points that symmetry leaves distinct, and misses further points near the edges by about 1 meV. The crystal's lattice planes lie up to 8.5 Å apart, so each k-point near a band edge was put on a line of 12 across the zone, at right angles to those planes. As a check, the sums were repeated with lines of half as many, and with a Fourier series that is smoother from one line to the next, each time with other random shifts. That changes the given tables of Seebeck coefficients and conductivities by 4% or less, with a coefficient's size taken as at least 86 μV/K and at most 500."]}, "run_times": {"this_property": ["r²SCAN single point (34 atoms, 24 k-points): 12 s on 4 vCPUs (AMD EPYC).", "r²SCAN single point (34 atoms, 135 k-points): 14 s on 16 vCPUs (AMD EPYC).", "r²SCAN single point with band energies, 4 runs (34 atoms, 24 k-points): from 8 s (bands at 49 k-points) to 15 s (bands at 78 k-points) on 16 vCPUs (AMD EPYC), summing to 41 s.", "r²SCAN+SOC single point with band energies, 2 runs (34 atoms, 24 k-points): 30 s (bands at 42 k-points) and 1.8 min (bands at 228 k-points) on 16 vCPUs (AMD EPYC).", "r²SCAN+SOC single point with band energies, 2 runs (34 atoms, 24 k-points): 74 s (bands at 188 k-points) and 4.1 min (bands at 189 k-points) on 16 vCPUs (Intel Xeon).", "BoltzTraP2, band interpolation and Boltzmann transport, 3 runs (34 atoms, 10 bands): from 10 s to 10 s (both of those: 601 irreducible k-points) on 4 vCPUs (AMD EPYC), summing to 30 s.", "BoltzTraP2, band interpolation and search for valleys (34 atoms, 10 bands, 230 irreducible k-points): 2 s on 4 vCPUs (Intel Xeon).", "Together these used 2.3 vCPU-hours."]}}